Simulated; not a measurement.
{"formula": "C17H20O", "space_group": "Cc", "property": "Bader charges", "method": {"name": "r²SCAN+rVV10, with Bader's analysis of the density", "program": "our DFT code", "known_error": "In our tests on over 100 crystals, our DFT code's and VASP's mean charges of an element differed by 0.01 e in the median, and by about 0.3 e at most, in perchlorates, where our DFT code's match a calculation with all the electrons."}, "notes": ["Sites are numbered by element in the order of the structure's list, and are given only where an element's atoms differ by 0.05 e or more.", "A Bader charge is not an oxidation state: in a salt it's usually smaller, and in an alloy it also counts how the atoms share the space.", "Our own script averages the atoms' charges, and gives any maximum of the density on a bond between two like atoms of a non-metal or metalloid to those atoms.", "The remaining notes are on the crystal's structure and ground state.", "In a crystal of molecules, the gap in r²SCAN+rVV10 was typically 35 to 45% narrower than by G₀W₀ in our tests."], "structure": {"cell": {"a": 16.682, "b": 10.108, "c": 7.537, "beta": 92.32}, "sites": [["C", "4a", 0, 0.02, 0], ["C", "4a", 0.0147, 0.2752, 0.862], ["C", "4a", 0.0242, 0.3932, 0.7431], ["C", "4a", 0.0686, 0.2165, 0.1767], ["C", "4a", 0.0733, 0.0959, 0.0616], ["C", "4a", 0.0845, 0.2298, 0.9783], ["C", "4a", 0.1332, 0.2412, 0.3179], ["C", "4a", 0.1657, 0.2724, 0.925], ["C", "4a", 0.1939, 0.3983, 0.9715], ["C", "4a", 0.2135, 0.1917, 0.8224], ["C", "4a", 0.2671, 0.4435, 0.915], ["C", "4a", 0.2869, 0.2369, 0.7648], ["C", "4a", 0.3137, 0.3631, 0.8104], ["C", "4a", 0.3667, 0.2413, 0.2805], ["C", "4a", 0.3729, 0.1006, 0.21], ["C", "4a", 0.4434, 0.2857, 0.3705], ["C", "4a", 0.4516, 0.0828, 0.1172], ["H", "4a", 0.0119, 0.0305, 0.3751], ["H", "4a", 0.0086, 0.2472, 0.2097], ["H", "4a", 0.0363, 0.4819, 0.8241], ["H", "4a", 0.0779, 0.3799, 0.6659], ["H", "4a", 0.1178, 0.195, 0.4434], ["H", "4a", 0.1271, 0.0359, 0.0807], ["H", "4a", 0.1423, 0.3468, 0.3432], ["H", "4a", 0.1579, 0.4609, 0.0542], ["H", "4a", 0.1906, 0.2006, 0.2794], ["H", "4a", 0.1928, 0.0927, 0.7879], ["H", "4a", 0.2887, 0.4596, 0.4543], ["H", "4a", 0.3233, 0.1734, 0.6845], ["H", "4a", 0.3194, 0.249, 0.3765], ["H", "4a", 0.3218, 0.0796, 0.1187], ["H", "4a", 0.3496, 0.3101, 0.173], ["H", "4a", 0.3704, 0.3988, 0.7642], ["H", "4a", 0.3703, 0.0303, 0.3201], ["H", "4a", 0.4556, -0.0166, 0.0611], ["H", "4a", 0.4529, 0.1528, 0.0058], ["H", "4a", 0.4824, 0.4457, 0.0964], ["O", "4a", 0.4316, 0.3963, 0.4725]], "relaxed_in": "r²SCAN+rVV10", "starting_structure": "a measured one from the Crystallography Open Database"}, "values": {"mean_charges_e": {"C": 0.04, "H": 0.02, "O": -1.15}, "charges_of_unlike_sites_e": {"C1": 0.49, "C2": 0.0, "C3": 0.03, "C4": -0.04, "C5": -0.06, "C6": -0.01, "C7": 0.0, "C8": 0.0, "C9": -0.05, "C10": -0.06, "C11": -0.04, "C12": -0.05, "C13": -0.04, "C14": 0.03, "C15": 0.03, "C16": 0.42, "C17": 0.02, "H1": 0.03, "H2": 0.04, "H3": 0.0, "H4": 0.01, "H5": 0.01, "H6": 0.03, "H7": 0.02, "H8": 0.04, "H9": 0.01, "H10": 0.03, "H11": 0.07, "H12": 0.04, "H13": 0.01, "H14": 0.0, "H15": 0.03, "H16": 0.07, "H17": 0.0, "H18": 0.01, "H19": -0.01, "H20": 0.04}, "mean_basin_volumes_Å3": {"C": 9.5, "H": 6.9, "O": 12.9}}, "ground_state": {"method": "r²SCAN+rVV10", "program": "our DFT code", "energy_above_hull_meV_per_atom": 155, "magnetic_order": "none"}, "run_times": {"this_property": ["Our DFT code, r²SCAN+rVV10 single point with Bader charges (76 atoms, 72 k-points): 36 s on 16 vCPUs (AMD EPYC)."]}}